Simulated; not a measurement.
{"formula": "Sn2TeSe", "space_group": "R3m", "property": "relaxed structure and formation energy", "method": {"name": "r²SCAN+rVV10", "program": "dft", "known_error": "On layered crystals in our tests, it missed measured formation enthalpies by 0.08 eV per atom and volumes by 1.9% on average. Its competing phases and elements may have used any of our builds. Put on one zero, their energies agreed within 0.13 meV per atom in nine of ten, but about one magnetic run in fifty ended in another state."}, "notes": ["A learned potential took the relaxation's first steps, and DFT finished it. No distortion of lower symmetry was looked for, except any that an order of spins or orbitals brings, so the crystal may be unstable against one.", "The values with spin–orbit coupling rest on a further run, with no atom moved. All the others leave it out.", "The hull is built from a list of measured and predicted phases of these elements, in the same method. Most of those were relaxed by a learned potential and then loosely by DFT, which in a few left the potential's cell as it was.", "A label such as Sn1 counts that element's sites, in the structure's order.", "The formation energy is relative to grey Sn, trigonal Te and trigonal Se."], "caution": "Some of these results are doubtful; see the notes after them.", "values": {"formation_energy_eV_per_atom": -0.295, "energy_above_hull_meV_per_atom": 86, "cohesive_energy_eV_per_atom": 3.33, "band_gap_eV": 0.0, "states_at_fermi_level_per_eV_per_atom": 0.05, "unenhanced_sommerfeld_coefficient_mJ_per_K2_per_mol_of_atoms": 0.12, "density_g_per_cm3": 5.9, "volume_Å3_per_atom": 31.22, "magnetic_order": "none", "formation_energy_with_spin_orbit_eV_per_atom": -0.286, "band_gap_with_spin_orbit_eV": 0.0, "states_at_fermi_level_with_spin_orbit_per_eV_per_atom": 0.06, "dimensions_of_bonding": 2, "is_polar": true, "nearest_neighbours_Å": {"Sn–Se": 2.84, "Sn–Te": 2.96}, "neighbours": {"Sn1": "3 Te at 2.96 Å and 3 Se at 3.31 Å", "Sn2": "3 Se at 2.84 Å and 3 Te at 3.65 Å [SnSe₃ trigonal pyramid]", "Te": "6 Sn (3 at 2.96 and 3 at 3.65 Å)", "Se": "6 Sn (3 at 2.84 and 3 at 3.31 Å)"}, "lowest_mixture_of_other_formulas": [{"formula": "SnSe", "space_group": "Pnma", "share_of_atoms": 0.5, "formation_energy_eV_per_atom": -0.478, "structure_is_from": "the Materials Project"}, {"formula": "SnTe", "space_group": "Fm-3m", "share_of_atoms": 0.5, "formation_energy_eV_per_atom": -0.283, "structure_is_from": "the Materials Project"}], "energy_above_that_mixture_meV_per_atom": 86}, "structure": {"cell": {"a": 4.202, "c": 24.507}, "sites": [["Sn", "3a", 0, 0, 0], ["Sn", "3a", 0, 0, 0.1809], ["Te", "3a", 0, 0, 0.4027], ["Se", "3a", 0, 0, 0.5747]], "relaxed_in": "r²SCAN+rVV10", "before_relaxation": {"source": "a calculated one from the Alexandria database", "space_group": "R3m", "cell": {"a": 4.288, "c": 23.962}, "sites": [["Sn", "3a", 0, 0, 0], ["Sn", "3a", 0, 0, 0.1802], ["Te", "3a", 0, 0, 0.4057], ["Se", "3a", 0, 0, 0.5769]]}}, "notes_on_the_results": {"notes": ["The states at the Fermi level are averaged over about 0.1 eV. Its bands overlap so little that this average may be what gives it most of them, so they and the Sommerfeld coefficient are only rough.", "Through its 3 Te and 3 Se, each Sn shares a face with 1 Sn, edges with 9 Sn, and corners with 9 Sn (Sn–Te/Se–Sn 135 to 169°).", "The strongest bonds, judged by their lengths, form layers, and the shortest contact between those is Sn–Te at 3.65 Å.", "Another structure of this formula, one from Alexandria in space group R-3m, lies 54 meV per atom below the crystal. That structure has a formation energy of −0.349 eV per atom and 28.9 Å³ per atom, and is listed with 4 atoms in its primitive cell. On its own mesh of k-points, that structure's gap is 0.2 eV in r²SCAN+rVV10 (a full calculation, which looks between those k-points, may find it up to 1 eV narrower, or closed).", "No moments survive from a start with parallel spins.", "It has no gap, as the valence and conduction bands overlap, by at least 0.11 eV.", "With spin–orbit coupling it has no gap, as the valence and conduction bands overlap by at least 0.29 eV. Without it there is none, as they overlap by at least 0.11 eV. The two overlaps come from different k-points, so a change in them needn't all be the coupling's.", "Its bands, in r²SCAN+rVV10, touch or overlap only slightly, and that functional can close a real gap."]}, "run_times": {"relaxation_and_ground_state": ["The learned potential PET-MAD, first guess at the structure, which DFT may not use (4 atoms): 9 s on 4 vCPUs (Intel Xeon).", "r²SCAN+rVV10 single point, 3 runs (4 atoms): from 8 s (338 k-points, light settings) to 13 s (338 k-points, spin-polarised, light settings) on 4 vCPUs (AMD EPYC), summing to 30 s.", "r²SCAN+rVV10 relaxation (4 atoms, 392 k-points, 10 steps): 35 s on 4 vCPUs (AMD EPYC).", "r²SCAN+rVV10 relaxation (4 atoms, 2,048 k-points, 8 steps): 24 s on 16 vCPUs (AMD EPYC).", "r²SCAN+rVV10 single point with band energies, 3 runs (4 atoms, 432 k-points): from 12 s (bands at 22 k-points) to 17 s (bands at 213 k-points) on 4 vCPUs (AMD EPYC), summing to 42 s.", "r²SCAN+rVV10 single point with band energies (4 atoms, 432 k-points, bands at 612 k-points): 10 s on 16 vCPUs (AMD EPYC).", "r²SCAN+rVV10 single point with density of states (4 atoms, 1,323 k-points): 11 s on 16 vCPUs (AMD EPYC).", "r²SCAN+rVV10+SOC single point with density of states (4 atoms, 1,323 k-points): 19 s on 16 vCPUs (AMD EPYC).", "r²SCAN+rVV10+SOC single point with band energies (4 atoms, 1,323 k-points, bands at 12 k-points): 16 s on 16 vCPUs (AMD EPYC).", "Together these used 29 vCPU-minutes."]}}